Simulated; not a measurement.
{"formula": "Hf3Ni2AuZn3", "space_group": "P-62m", "property": "relaxed structure and formation energy", "method": {"name": "r²SCAN", "program": "our DFT code", "known_error": "On alloys and other crystals with few anions or none in our tests, it missed measured formation enthalpies by 0.05 eV per atom and volumes by 1.5% on average. Its competing phases and elements may have used any of our builds. Put on one zero, their energies agreed within 0.13 meV per atom in nine of ten, but about one magnetic run in fifty ended in another state."}, "notes": ["A learned potential took the relaxation's first steps, and DFT finished it. No distortion of lower symmetry was looked for, except any that an order of spins or orbitals brings, so the crystal may be unstable against one.", "The values with spin–orbit coupling rest on a further run, with no atom moved. All the others leave it out. In our tests on six compounds, our DFT code and VASP differed by 0.01 eV per atom on average in the coupling's effect on the formation energy.", "The hull is built from a list of measured and predicted phases of these elements, in the same method. Most of those were relaxed by a learned potential and then loosely by DFT, which in a few left the potential's cell as it was.", "In our tests the cohesive energies of 22 transition metals missed by 0.4 eV per atom on average, and a compound carries its elements' errors in proportion.", "The states at the Fermi level are averaged over about 0.1 eV.", "The formation energy is relative to hcp Hf, ferromagnetic fcc Ni, fcc Au and hcp Zn.", "Our list of phases has no other structure of this formula, so none was compared."], "structure": {"cell": {"a": 6.985, "c": 3.399}, "sites": [["Hf", "3f", 0.4092, 0, 0], ["Ni", "2d", "1/3", "2/3", 0.5], ["Au", "1a", 0, 0, 0], ["Zn", "3g", 0.7208, 0, 0.5]], "relaxed_in": "r²SCAN", "before_relaxation": {"source": "a calculated one from the Open Quantum Materials Database", "space_group": "P-62m", "cell": {"a": 7.06, "c": 3.391}, "sites": [["Hf", "3f", 0.4066, 0, 0], ["Ni", "2d", "1/3", "2/3", 0.5], ["Au", "1a", 0, 0, 0], ["Zn", "3g", 0.7177, 0, 0.5]]}}, "values": {"formation_energy_eV_per_atom": -0.455, "energy_above_hull_meV_per_atom": 0, "cohesive_energy_eV_per_atom": 4.48, "band_gap_eV": 0.0, "states_at_fermi_level_per_eV_per_atom": 0.56, "unenhanced_sommerfeld_coefficient_mJ_per_K2_per_mol_of_atoms": 1.32, "density_g_per_cm3": 12.09, "volume_Å3_per_atom": 15.96, "magnetic_order": "none", "formation_energy_with_spin_orbit_eV_per_atom": -0.467, "band_gap_with_spin_orbit_eV": 0.0, "states_at_fermi_level_with_spin_orbit_per_eV_per_atom": 0.56, "dimensions_of_bonding": 3, "is_polar": false, "nearest_neighbours_Å": {"Ni–Zn": 2.54, "Au–Zn": 2.59, "Hf–Ni": 2.71}, "neighbours": {"Hf": "4 Ni at 2.71 Å, 6 Zn (2 at 2.76 and 4 at 3.05 Å), 1 Au at 2.86 Å and 2 Hf at 3.40 Å", "Ni": "3 Zn at 2.54 Å and 6 Hf at 2.71 Å", "Au": "6 Zn at 2.59 Å and 3 Hf at 2.86 Å", "Zn": "2 Ni at 2.54 Å, 2 Au at 2.59 Å and 6 Hf (2 at 2.76 and 4 at 3.05 Å)"}, "shortest_distances_of_other_pairs_Å": {"Zn–Zn": 3.38, "Ni–Ni": 3.4, "Au–Au": 3.4}, "lowest_mixture_of_other_formulas": [{"formula": "HfNiZn", "space_group": "P-62m", "share_of_atoms": 0.667, "formation_energy_eV_per_atom": -0.44, "structure_is_from": "Alexandria"}, {"formula": "HfAuZn", "space_group": "P-62m", "share_of_atoms": 0.333, "formation_energy_eV_per_atom": -0.469, "structure_is_from": "OQMD"}], "energy_above_that_mixture_meV_per_atom": -5}, "notes_on_the_results": {"notes": ["The relaxed crystal is itself among the listed phases, one from OQMD.", "No lower state came from starting with parallel or opposed spins."]}, "run_times": {"relaxation_and_ground_state": ["The learned potential PET-OMat, first guess at the structure, which DFT may not use (9 atoms): 13 s on 4 vCPUs (AMD EPYC).", "Our DFT code, r²SCAN single point, 11 runs: from 9 s (9 atoms, 275 k-points, light settings) to 57 s (18 atoms, 150 k-points, spin-polarised, light settings) on 4 vCPUs (AMD EPYC), summing to 4.6 min.", "Our DFT code, r²SCAN single point (18 atoms, 198 k-points, spin-polarised, light settings): 33 s on 16 vCPUs (AMD EPYC).", "Our DFT code, r²SCAN relaxation (9 atoms, 297 k-points, 4 steps): 23 s on 4 vCPUs (AMD EPYC).", "Our DFT code, r²SCAN relaxation (9 atoms, 735 k-points, 5 steps): 17 s on 16 vCPUs (AMD EPYC).", "Our DFT code, r²SCAN single point with band energies (9 atoms, 432 k-points, bands at 158 k-points): 15 s on 16 vCPUs (AMD EPYC).", "Our DFT code, r²SCAN single point with density of states (9 atoms, 225 k-points, 1,800-point k-mesh for the density of states): 31 s on 4 vCPUs (AMD EPYC).", "Our DFT code, r²SCAN+SOC single point with density of states (9 atoms, 225 k-points, 1,800-point k-mesh for the density of states): 36 s on 16 vCPUs (AMD EPYC).", "Together these used 50 vCPU-minutes."]}}